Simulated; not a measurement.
{"material": "K₀.₅Ag₀.₅NbO₃/BiSc₀.₇₅Lu₀.₂₅O₃ on KNbO₃(001)", "family": "junctions of perovskite oxides", "design": {"substrate": "KNbO3", "face": "001", "first": "K0.5Ag0.5NbO3", "second": "BiSc0.75Lu0.25O3"}, "junction": "K₀.₅Ag₀.₅NbO₃/BiSc₀.₇₅Lu₀.₂₅O₃ on KNbO₃(001)", "structure": "perovskite", "substrate": "KNbO₃", "face": "(001)", "method": {"program": "dft", "version": "0.2.0 for most permittivities and relaxations of superlattices", "settings": "PAW at 520 eV. Each layer is relaxed in r²SCAN as a strained bulk crystal. Its band edges are those of a dielectric-dependent hybrid, which is PBE0 with its share of exact exchange set once to the inverse of the layer's electronic permittivity in r²SCAN. r²SCAN adds the shifts from a finer k-mesh and from spin–orbit coupling. The potentials at the atoms of an r²SCAN superlattice line up the two layers, whose middles are held while the interfaces relax, and the barriers are the mean of its two interfaces'."}, "check_against_measurements": {"summary": "The barrier for holes was compared with five measured junctions (Schafranek et al., 2011; Treske et al., 2015; Baniecki et al., 2017; Kim et al., 2019; Hoffmann et al., 2026), which are too few for a verdict. Two of the five are photoemission values that their authors think 0.3 and 0.4 eV too small, and two more junctions were left out since laboratories disagree. Its mean error was 0.58 eV in a value, more than the measured values' mean size of 0.34 eV, and 0.43 eV in a change between two junctions, which beats predicting no change (0.73 eV) only through one of the five. Two barriers calculated as 1.1 eV were measured as 0.16 and 0.30 eV, and one calculated as −0.54 eV as 0.15 eV. HSE06, which hadn't been chosen beforehand, did better on the same five, with 0.37 eV in a value and 0.16 eV in a change. The barrier for electrons did worse than predicting no change, with a mean error of 1.2 eV on six junctions, whose values were derived from valence offsets and gaps, or from tunnelling fits that their authors call underestimates (Kim et al., 2017 and 2019; Cho et al., 2021). Alloys and the gaps are unchecked.", "properties": {"barrier for holes": {"bar": "missed, with too few cases, an error in a change of 0.43 eV, against a bar of 0.35 and 0.73 for predicting no change, and an error in a value of 0.58 eV, against a bar of 0.17", "least_change_taken_as_resolved": "0.75 eV"}}, "failed": {"barrier for electrons": "an error in a change of 0.83 eV, against a bar of 0.13 and 0.27 for predicting no change"}}, "warnings": "An alloy is one small ordered cell, the interfaces are undoped, and the atoms don't vibrate. Whether a layer could be grown, or would relax its strain, separate or take another structure, is untested. Each bulk layer keeps a centre of inversion, so a ferroelectric is calculated unpolarised. The superlattice's free planes can polarise. In five junctions with a titanate, barring their moves in the plane changed the r²SCAN line-up by up to 0.05 eV. Relaxed in the DFT code's r²SCAN, eleven alloys' lattice constants lay from 0.1% below to 0.8% above the interpolated ones, so an alloy's strains can be out by that much. Two B cations in equal amounts are in rock-salt order, whose gap may be far from a random alloy's. The layers share an AO plane at one interface and a BO₂ plane at the other, and the barriers are the mean of the two. Those planes leave no charge even where the cations' valences differ, so any electron gas is left out.", "definitions": "The barrier for electrons is the second layer's conduction edge less the first's, and that for holes is the first's valence edge less the second's. Of the four methods, the last is the result, and the only one that the check against measurements speaks of. The substrate only sets the lattice in the plane. Strain is positive under tension, against a lattice that in an alloy is interpolated linearly between calculated ones.", "barriers_from_the_first_layer_into_the_second_eV": {"r²SCAN": {"electrons": 1.642, "holes": -0.215}, "HSE06": {"electrons": 1.647, "holes": -0.461}, "dielectric-dependent hybrid": {"electrons": 1.631, "holes": -0.317}, "that hybrid with spin–orbit coupling": {"electrons": 1.13, "holes": -0.287}}, "calculated_alignment": "staggered (type II)", "layers": [{"material": "K₀.₅Ag₀.₅NbO₃", "is_an_ordered_model_of_an_alloy": true, "strains_along_the_cell_vectors_in_the_plane_percent": [0.87, 0.87], "principal_strains_in_the_plane_percent": [0.87, 0.87], "strain_along_the_growth_percent": 0.21, "mean_bonds_A": {"Nb–O": 1.994}, "mean_B_O_B_angles_degrees": {"in the plane": 179.9, "across the plane": 179.9}, "electronic_permittivity_r2scan": 6.23, "share_of_exact_exchange": 0.161, "orbitals_of_the_edges_r2scan": {"valence": {"O 2p": 0.842, "Ag 4d": 0.157}, "conduction": {"Nb 4d": 1.0}}, "gap_eV": {"r²SCAN": 1.853, "HSE06": 2.738, "dielectric-dependent hybrid": 2.741, "that hybrid with spin–orbit coupling": 2.712}, "structure_before_relaxing_A": {"symbols": ["O", "O", "O", "O", "O", "O", "O", "O", "O", "O", "O", "O", "Nb", "Nb", "Nb", "Nb", "K", "Ag", "K", "Ag"], "cell": [[5.652, 0.0, 0.0], [0.0, 5.652, 0.0], [0.0, 0.0, 7.88271]], "positions": [[1.2717, 1.5543, -0.197064], [4.0977, 1.2717, 0.197064], [1.5543, 4.3803, -0.197064], [4.3803, 4.0977, 0.197064], [0.282606, 0.0, 1.970677], [2.543394, 2.826, 1.970677], [1.2717, 1.5543, 4.138419], [4.0977, 1.2717, 3.744291], [1.5543, 4.3803, 4.138419], [4.3803, 4.0977, 3.744291], [-0.282606, 0.0, 5.912032], [3.108606, 2.826, 5.912032], [0.0, 0.0, 0.0], [2.826, 2.826, 0.0], [0.0, 0.0, 3.941355], [2.826, 2.826, 3.941355], [2.826, 0.0, 1.970677], [0.0, 2.826, 1.970677], [2.826, 0.0, 5.912032], [0.0, 2.826, 5.912032]]}, "structure_after_relaxing_A": {"symbols": ["O", "O", "O", "O", "O", "O", "O", "O", "O", "O", "O", "O", "Nb", "Nb", "Nb", "Nb", "K", "Ag", "K", "Ag"], "cell": [[5.652, 0.0, 0.0], [0.0, 5.652, 0.0], [0.0, 0.0, 7.94062]], "positions": [[1.413291, 1.412703, 7.938977], [4.240453, 1.414443, 9.9e-05], [1.411547, 4.237557, 7.940521], [4.238709, 4.239297, 0.001643], [0.000797, 0.001142, 1.985155], [2.824466, 2.825104, 1.985155], [1.413291, 1.412703, 3.971953], [4.240453, 1.414443, 3.970211], [1.411547, 4.237557, 3.970409], [4.238709, 4.239297, 3.968667], [5.651203, -0.001142, 5.955465], [2.827534, 2.826896, 5.955465], [0.0, -0.0, -0.0], [2.826, 2.826, -0.0], [0.0, -0.0, 3.97031], [2.826, 2.826, 3.97031], [2.8258, 5.9e-05, 1.985155], [-7.6e-05, 2.825878, 1.985155], [2.8262, -5.9e-05, 5.955465], [7.6e-05, 2.826122, 5.955465]]}}, {"material": "BiSc₀.₇₅Lu₀.₂₅O₃", "is_an_ordered_model_of_an_alloy": true, "strains_along_the_cell_vectors_in_the_plane_percent": [-1.6, -1.6], "principal_strains_in_the_plane_percent": [-1.6, -1.6], "strain_along_the_growth_percent": 1.38, "mean_bonds_A": {"Sc–O": 2.116, "Lu–O": 2.193}, "mean_B_O_B_angles_degrees": {"in the plane": 141.4, "across the plane": 142.9}, "electronic_permittivity_r2scan": 5.91, "share_of_exact_exchange": 0.169, "orbitals_of_the_edges_r2scan": {"valence": {"O 2p": 0.74, "Sc 3d": 0.024, "Lu 4f": 0.017, "Bi 6s": 0.193, "Bi 6p": 0.014}, "conduction": {"O 2s": 0.137, "O 2p": 0.121, "Sc 4s": 0.008, "Sc 3d": 0.166, "Lu 6s": 0.007, "Lu 5d": 0.036, "Bi 6p": 0.517}}, "gap_eV": {"r²SCAN": 3.279, "HSE06": 3.923, "dielectric-dependent hybrid": 4.055, "that hybrid with spin–orbit coupling": 3.555}, "structure_before_relaxing_A": {"symbols": ["O", "O", "O", "O", "O", "O", "O", "O", "O", "O", "O", "O", "Sc", "Sc", "Sc", "Lu", "Bi", "Bi", "Bi", "Bi"], "cell": [[5.652, 0.0, 0.0], [0.0, 5.652, 0.0], [0.0, 0.0, 8.202077]], "positions": [[1.2717, 1.5543, -0.205058], [4.0977, 1.2717, 0.205058], [1.5543, 4.3803, -0.205058], [4.3803, 4.0977, 0.205058], [0.282592, 0.0, 2.050519], [2.543408, 2.826, 2.050519], [1.2717, 1.5543, 4.306096], [4.0977, 1.2717, 3.89598], [1.5543, 4.3803, 4.306096], [4.3803, 4.0977, 3.89598], [-0.282592, 0.0, 6.151557], [3.108592, 2.826, 6.151557], [0.0, 0.0, 0.0], [2.826, 2.826, 0.0], [0.0, 0.0, 4.101038], [2.826, 2.826, 4.101038], [2.826, 0.0, 2.050519], [0.0, 2.826, 2.050519], [2.826, 0.0, 6.151557], [0.0, 2.826, 6.151557]]}, "structure_after_relaxing_A": {"symbols": ["O", "O", "O", "O", "O", "O", "O", "O", "O", "O", "O", "O", "Sc", "Sc", "Sc", "Lu", "Bi", "Bi", "Bi", "Bi"], "cell": [[5.652, 0.0, 0.0], [-0.0, 5.652, 0.0], [-0.002866, -0.003824, 8.235443]], "positions": [[1.063885, 1.729816, 7.767439], [3.882315, 1.078027, 0.452929], [1.766818, 4.570149, 7.782514], [4.585248, 3.91836, 0.468004], [0.662408, 0.183696, 2.0468], [2.154198, 2.993009, 2.00513], [0.974428, 1.752425, 4.600176], [3.901643, 1.020465, 3.591275], [1.747491, 4.627711, 4.644168], [4.674705, 3.895751, 3.635268], [4.986726, -0.187519, 6.188643], [3.494935, 2.655168, 6.230313], [-0.0, -0.0, -0.0], [2.826, 2.826, -0.0], [-0.001433, -0.001912, 4.117722], [2.824567, 2.824088, 4.117722], [2.885748, -0.196246, 2.008201], [-0.050918, 2.61213, 2.036182], [2.763386, 0.192423, 6.227242], [0.048052, 3.036046, 6.199261]]}}], "superlattice": {"thicknesses_A": {"BiSc₀.₇₅Lu₀.₂₅O₃": 22.6, "K₀.₅Ag₀.₅NbO₃": 25.8}, "atoms_held": [1, 3, 6, 8, 11, 14, 17, 20, 23, 26, 29, 31, 34, 36, 39, 42, 45, 48, 51, 53, 56, 59, 63, 66, 70, 73, 76, 79, 82, 85, 89, 92, 95, 98, 102, 105, 108, 111, 115, 118], "structure_before_relaxing_A": {"symbols": ["O", "O", "O", "O", "O", "O", "O", "O", "O", "O", "O", "O", "O", "O", "O", "O", "O", "O", "O", "O", "O", "O", "O", "O", "O", "O", "O", "O", "O", "O", "O", "O", "O", "Sc", "Sc", "Sc", "Sc", "Sc", "Sc", "Sc", "Sc", "Lu", "Lu", "Lu", "Bi", "Bi", "Bi", "Bi", "Bi", "Bi", "Bi", "Bi", "Bi", "Bi", "Bi", "O", "O", "O", "O", "O", "O", "O", "O", "O", "O", "O", "O", "O", "O", "O", "O", "O", "O", "O", "O", "O", "O", "O", "O", "O", "O", "O", "O", "O", "O", "O", "O", "O", "O", "O", "O", "O", "O", "O", "Nb", "Nb", "Nb", "Nb", "Nb", "Nb", "Nb", "Nb", "Nb", "Nb", "Nb", "Nb", "Nb", "K", "K", "K", "Ag", "Ag", "Ag", "K", "K", "K", "K", "Ag", "Ag", "Ag"], "cell": [[5.652, 0.0, 0.0], [-0.0, 5.652, 0.0], [-0.007882, -0.010516, 48.454483]], "positions": [[1.05887, 1.723124, 47.986479], [1.063885, 1.729816, 7.767439], [1.061019, 1.725992, 16.002882], [3.879449, 1.074203, 8.688372], [3.876583, 1.070379, 16.923815], [1.761803, 4.563457, 48.001554], [1.766818, 4.570149, 7.782514], [1.763952, 4.566325, 16.017957], [4.582382, 3.914536, 8.703447], [4.579516, 3.910712, 16.93889], [0.662408, 0.183696, 2.0468], [0.659542, 0.179872, 10.282243], [0.656676, 0.176048, 18.517686], [2.154198, 2.993009, 2.00513], [2.151332, 2.989185, 10.240573], [2.148466, 2.985361, 18.476016], [0.974428, 1.752425, 4.600176], [0.971562, 1.748601, 12.835619], [0.968696, 1.744777, 21.071062], [3.901643, 1.020465, 3.591275], [3.898777, 1.016641, 11.826718], [3.895911, 1.012817, 20.062161], [1.747491, 4.627711, 4.644168], [1.744625, 4.623887, 12.879611], [1.741759, 4.620063, 21.115054], [4.674705, 3.895751, 3.635268], [4.671839, 3.891927, 11.870711], [4.668973, 3.888103, 20.106154], [4.986726, 5.464481, 6.188643], [4.98386, 5.460657, 14.424086], [3.494935, 2.655168, 6.230313], [3.492069, 2.651344, 14.465756], [3.489203, 2.64752, 22.701199], [0.0, -0.0, -0.0], [5.649134, 5.648176, 8.235443], [5.646268, 5.644352, 16.470886], [2.823134, 2.822176, 8.235443], [2.820268, 2.818352, 16.470886], [5.650567, 5.650088, 4.117722], [5.647701, 5.646264, 12.353165], [5.644835, 5.64244, 20.588608], [2.824567, 2.824088, 4.117722], [2.821701, 2.820264, 12.353165], [2.818835, 2.81644, 20.588608], [2.885748, 5.455754, 2.008201], [2.882882, 5.45193, 10.243644], [2.880016, 5.448106, 18.479087], [5.601082, 2.61213, 2.036182], [5.598216, 2.608306, 10.271625], [5.59535, 2.604482, 18.507068], [2.763386, 0.192423, 6.227242], [2.76052, 0.188599, 14.462685], [0.048052, 3.036046, 6.199261], [0.045186, 3.032222, 14.434704], [0.04232, 3.028398, 22.670147], [1.40541, 1.402187, 24.63098], [1.40541, 1.402187, 32.5716], [1.40541, 1.402187, 40.51222], [4.232572, 1.403927, 24.632722], [4.232572, 1.403927, 32.573342], [4.232572, 1.403927, 40.513962], [4.240453, 1.414443, 9.9e-05], [1.403666, 4.227041, 24.632524], [1.403666, 4.227041, 32.573144], [1.403666, 4.227041, 40.513764], [4.230828, 4.228781, 24.634266], [4.230828, 4.228781, 32.574886], [4.230828, 4.228781, 40.515506], [4.238709, 4.239297, 0.001643], [5.644916, 5.642626, 26.617778], [5.644916, 5.642626, 34.558398], [5.644916, 5.642626, 42.499018], [2.816585, 2.814588, 26.617778], [2.816585, 2.814588, 34.558398], [2.816585, 2.814588, 42.499018], [1.40541, 1.402187, 28.604576], [1.40541, 1.402187, 36.545196], [1.40541, 1.402187, 44.485816], [4.232572, 1.403927, 28.602834], [4.232572, 1.403927, 36.543454], [4.232572, 1.403927, 44.484074], [1.403666, 4.227041, 28.603032], [1.403666, 4.227041, 36.543652], [1.403666, 4.227041, 44.484272], [4.230828, 4.228781, 28.60129], [4.230828, 4.228781, 36.54191], [4.230828, 4.228781, 44.48253], [5.643322, 5.640342, 22.647468], [5.643322, 5.640342, 30.588088], [5.643322, 5.640342, 38.528708], [5.643322, 5.640342, 46.469328], [2.819653, 2.81638, 30.588088], [2.819653, 2.81638, 38.528708], [2.819653, 2.81638, 46.469328], [5.644119, 5.641484, 24.632623], [5.644118, 5.641484, 32.573243], [5.644119, 5.641484, 40.513863], [2.818118, 2.815484, 24.632623], [2.818119, 2.815484, 32.573243], [2.818119, 2.815484, 40.513863], [2.826, 2.826, 0.0], [5.644119, 5.641484, 28.602933], [5.644118, 5.641484, 36.543553], [5.644118, 5.641484, 44.484173], [2.818119, 2.815484, 28.602933], [2.818119, 2.815484, 36.543553], [2.818118, 2.815484, 44.484173], [2.817918, 5.641543, 26.617778], [2.817918, 5.641543, 34.558398], [2.817918, 5.641543, 42.499018], [5.644042, 2.815362, 26.617778], [5.644042, 2.815362, 34.558398], [5.644042, 2.815362, 42.499018], [2.818319, 5.641425, 22.647468], [2.818319, 5.641425, 30.588088], [2.818318, 5.641425, 38.528708], [2.818318, 5.641425, 46.469328], [5.644194, 2.815606, 30.588088], [5.644194, 2.815606, 38.528708], [5.644194, 2.815606, 46.469328]]}, "structure_after_relaxing_A": {"symbols": ["O", "O", "O", "O", "O", "O", "O", "O", "O", "O", "O", "O", "O", "O", "O", "O", "O", "O", "O", "O", "O", "O", "O", "O", "O", "O", "O", "O", "O", "O", "O", "O", "O", "Sc", "Sc", "Sc", "Sc", "Sc", "Sc", "Sc", "Sc", "Lu", "Lu", "Lu", "Bi", "Bi", "Bi", "Bi", "Bi", "Bi", "Bi", "Bi", "Bi", "Bi", "Bi", "O", "O", "O", "O", "O", "O", "O", "O", "O", "O", "O", "O", "O", "O", "O", "O", "O", "O", "O", "O", "O", "O", "O", "O", "O", "O", "O", "O", "O", "O", "O", "O", "O", "O", "O", "O", "O", "O", "O", "Nb", "Nb", "Nb", "Nb", "Nb", "Nb", "Nb", "Nb", "Nb", "Nb", "Nb", "Nb", "Nb", "K", "K", "K", "Ag", "Ag", "Ag", "K", "K", "K", "K", "Ag", "Ag", "Ag"], "cell": [[5.652, 0.0, 0.0], [0.0, 5.652, 0.0], [-0.007882, -0.010516, 48.454483]], "positions": [[1.11377, 1.773912, 48.199641], [1.063885, 1.729816, 7.767439], [1.026464, 1.749377, 16.019602], [3.879449, 1.074203, 8.688372], [3.847928, 1.06397, 16.887147], [1.749855, 4.529123, 48.421476], [1.766818, 4.570149, 7.782514], [1.743023, 4.575636, 16.021053], [4.582382, 3.914536, 8.703447], [4.501952, 3.978296, 16.968867], [0.599009, 0.236443, 2.073549], [0.659542, 0.179872, 10.282243], [0.619806, 0.252663, 18.478138], [2.217054, 2.950294, 2.021433], [2.151332, 2.989185, 10.240573], [2.191408, 2.928595, 18.452045], [0.987712, 1.763686, 4.603817], [0.971562, 1.748601, 12.835619], [0.875003, 1.816943, 20.76766], [4.00242, 1.106459, 3.529723], [3.898777, 1.016641, 11.826718], [3.902616, 0.980655, 19.97473], [1.786851, 4.663652, 4.612989], [1.744625, 4.623887, 12.879611], [1.52369, 4.418848, 21.018377], [4.694676, 3.893033, 3.698611], [4.671839, 3.891927, 11.870711], [4.635895, 3.874511, 20.443254], [4.985788, 5.476428, 6.197479], [4.98386, 5.460657, 14.424086], [3.498761, 2.652014, 6.241407], [3.492069, 2.651344, 14.465756], [3.10341, 2.731205, 22.748552], [-0.002994, -0.039967, 0.010257], [5.649134, 5.648176, 8.235443], [5.618641, 5.636223, 16.438961], [2.823134, 2.822176, 8.235443], [2.83704, 2.833454, 16.463023], [5.643461, 5.655349, 4.128181], [5.647701, 5.646264, 12.353165], [5.662567, 5.685699, 20.561797], [2.832072, 2.827044, 4.125364], [2.821701, 2.820264, 12.353165], [2.82449, 2.749999, 20.583164], [2.824951, 5.440318, 1.965066], [2.882882, 5.45193, 10.243644], [2.895569, 5.446128, 18.394795], [5.54197, 2.562125, 2.080176], [5.598216, 2.608306, 10.271625], [5.705748, 2.515903, 18.593427], [2.757711, 0.195629, 6.238951], [2.76052, 0.188599, 14.462685], [0.03917, 3.038171, 6.187585], [0.045186, 3.032222, 14.434704], [0.127299, 3.28651, 22.348291], [1.416154, 1.404663, 24.586158], [1.40541, 1.402187, 32.5716], [1.397784, 1.437125, 40.463011], [4.247639, 1.390834, 24.833712], [4.232572, 1.403927, 32.573342], [4.229196, 1.436283, 40.532566], [3.883702, 1.246577, 0.448366], [1.437446, 4.218433, 24.486622], [1.403666, 4.227041, 32.573144], [1.424599, 4.258317, 40.499315], [4.270529, 4.205428, 24.795694], [4.230828, 4.228781, 32.574886], [4.22622, 4.247559, 40.56132], [4.371171, 4.021173, 0.51566], [5.770406, 5.550626, 26.644239], [5.644916, 5.642626, 34.558398], [5.723606, 5.689185, 42.488233], [2.701603, 2.834869, 26.659782], [2.816585, 2.814588, 34.558398], [2.705976, 2.776123, 42.503164], [1.460311, 1.353896, 28.667706], [1.40541, 1.402187, 36.545196], [1.371997, 1.44082, 44.625466], [4.300362, 1.447987, 28.539514], [4.232572, 1.403927, 36.543454], [4.181254, 1.323746, 44.441375], [1.382574, 4.195076, 28.713837], [1.403666, 4.227041, 36.543652], [1.505758, 4.254753, 44.542334], [4.209058, 4.272651, 28.594435], [4.230828, 4.228781, 36.54191], [4.314994, 4.130818, 44.308119], [5.424151, 5.54507, 22.724348], [5.616242, 5.655389, 30.598209], [5.643322, 5.640342, 38.528708], [5.493554, 5.456788, 46.416452], [2.898814, 2.800222, 30.603114], [2.819653, 2.81638, 38.528708], [3.112584, 2.862173, 46.520032], [5.653856, 5.830938, 24.693392], [5.644118, 5.641484, 32.573243], [5.65446, 5.500409, 40.543691], [2.869081, 2.967646, 24.656585], [2.818119, 2.815484, 32.573243], [2.813423, 2.687025, 40.478372], [2.697721, 2.836735, -0.073032], [5.508172, 5.65091, 28.620663], [5.644118, 5.641484, 36.543553], [5.6434, 5.788184, 44.543403], [2.650066, 2.816473, 28.619524], [2.818119, 2.815484, 36.543553], [2.848935, 2.949653, 44.411379], [2.788206, 5.678087, 26.661881], [2.817918, 5.641543, 34.558398], [2.82302, 5.646264, 42.486531], [5.590821, 2.909465, 26.69126], [5.644042, 2.815362, 34.558398], [5.65991, 2.793884, 42.484835], [2.836064, 5.753774, 22.717992], [2.787964, 5.638792, 30.614819], [2.818318, 5.641425, 38.528708], [2.819852, 5.729441, 46.427788], [5.558658, 2.826223, 30.628187], [5.644194, 2.815606, 38.528708], [5.616302, 2.93391, 46.450342]]}}, "run_times": ["r²SCAN relaxation of a strained layer in the DFT code, 4 runs (20 atoms): 88 to 316 s each on 16 vCPUs (Intel Xeon).", "r²SCAN bands and permittivity of a strained layer in the DFT code, 2 runs (20 atoms): 139 to 328 s each on 16 vCPUs (Intel Xeon).", "r²SCAN, HSE06, dielectric-dependent hybrid and spin–orbit levels of a strained layer in the DFT code, 2 runs (20 atoms): 215 to 312 s each on 16 vCPUs (Intel Xeon).", "r²SCAN relaxation of the superlattice (120 atoms): 927 s on 16 vCPUs (Intel Xeon)."]}